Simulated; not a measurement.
{"formula": "CsNaReH9", "space_group": "Pnma", "property": "band gap", "method": {"name": "HSE06, without phonons or spin–orbit coupling, but for the values that name the coupling", "program": "dft"}, "notes": ["The change that spin–orbit coupling makes to the gap is from HSE06 made self-consistent with it."], "values": {"band_gap_eV": 6.25, "gap_type": "direct", "valence_top_at": "Γ", "conduction_bottom_at": "Γ", "least_direct_gap_eV": 6.25, "band_gap_with_spin_orbit_eV": 6.08, "least_direct_gap_with_spin_orbit_eV": 6.08}, "structure": {"cell": {"a": 9.882, "b": 5.804, "c": 9.981}, "sites": [["Cs", "4c", 0.0074, 0.25, 0.1691], ["Na", "4c", 0.1337, 0.25, 0.5769], ["Re", "4c", 0.2926, 0.25, 0.8844], ["H", "4c", 0.1251, 0.25, 0.8606], ["H", "4c", 0.3454, 0.25, 0.0439], ["H", "4c", 0.3987, 0.25, 0.755], ["H", "8d", 0.0856, 0.5466, 0.4047], ["H", "8d", 0.217, 0.0366, 0.9732], ["H", "8d", 0.2498, 0.0457, 0.7705]], "relaxed_in": "r²SCAN", "starting_structure": "a guess, made by putting other elements into another crystal's structure, and relaxing or resizing it with learned potentials"}, "ground_state": {"method": "r²SCAN", "program": "dft", "energy_above_hull_meV_per_atom": 0, "band_gap_eV": 5.51, "band_gap_with_spin_orbit_eV": 5.37, "magnetic_order": "none"}, "notes_on_the_results": {"on_the_method": {"known_error": "In our tests on 19 crystals other than halides to which it gave over 6 eV, HSE06 missed the measured gap, mostly an edge of absorption, by 0.65 eV on average, and was usually too narrow."}}, "run_times": {"this_property": ["HSE06 single point with band energies (48 atoms, 8 k-points, bands at 4 k-points): 32 s on 16 vCPUs (Intel Xeon).", "HSE06 single point (48 atoms, 12 k-points): 8 s on 16 vCPUs (AMD EPYC).", "HSE06+SOC single point (48 atoms, 12 k-points): 99 s on 16 vCPUs (Intel Xeon).", "Together these used 37 vCPU-minutes."]}}